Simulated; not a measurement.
{"formula": "In2SnO5", "space_group": "Pnma", "property": "band gap under pressure", "method": {"name": "r²SCAN, from cells of slightly less and more volume with the shape and atoms relaxed, at 0 K", "program": "dft", "known_error": "In our tests of r²SCAN on nine mostly stiff crystals without moments, the gap's dE/d ln V was on average 1.0 eV from the measured one and its dE/dP 7 meV per GPa, though a soft crystal's error per GPa can be many times that."}, "notes": ["The slopes leave out spin–orbit coupling, which can change them.", "The remaining notes are on the crystal's structure and ground state.", "The gap of an oxide of Zn, Cd, In or tetravalent Sn in r²SCAN is often half the real one."], "values": {"gap_slope_with_pressure_meV_per_GPa": 33.2, "gap_slope_with_log_volume_eV": -5.86, "least_direct_gap_slope_with_log_volume_eV": -6.63, "hydrostatic_bulk_modulus_GPa": 176}, "structure": {"cell": {"a": 7.239, "b": 3.675, "c": 15.129}, "sites": [["In", "4c", 0.0914, 0.25, 0.092], ["In", "4c", 0.1479, 0.25, 0.7395], ["Sn", "4c", 0.1214, 0.25, 0.4269], ["O", "4c", 0.3033, 0.25, 0.3273], ["O", "4c", 0.3568, 0.25, 0.5078], ["O", "4c", 0.3862, 0.25, 0.1528], ["O", "4c", 0.4101, 0.25, 0.6838], ["O", "4c", 0.4263, 0.25, 0.9588]], "relaxed_in": "r²SCAN", "starting_structure": "a calculated one from the Alexandria database"}, "ground_state": {"method": "r²SCAN", "program": "dft", "energy_above_hull_meV_per_atom": 77, "band_gap_eV": 1.6, "band_gap_with_spin_orbit_eV": 1.6, "magnetic_order": "none"}, "notes_on_the_results": {"notes": ["With 2% less and more volume (steps of 0.02 in ln V), and the shape and atoms relaxed, the pressure changes by +3.68 and −3.37 GPa, which is a bulk modulus of 176 GPa. Each 1% of volume changes a by 0.37%, b by 0.19% and c by 0.44%.", "The r²SCAN gap changes by +117 meV when squeezed and by −117 meV when stretched, so dE/d ln V is −5.86 eV and dE/dP is 33.2 meV per GPa.", "The least direct gap changes by +134 meV when squeezed and by −131 meV when stretched, so its dE/d ln V is −6.63 eV and its dE/dP is 37.6 meV per GPa."]}, "run_times": {"this_property": ["r²SCAN relaxation in a fixed cell, 6 runs (32 atoms, 96 k-points): from 16 s (2 steps) to 36 s (5 steps) on 16 vCPUs, summing to 2.6 min.", "r²SCAN single point with band energies, 3 runs (32 atoms): from 9 s (30 k-points, bands at 39 k-points) to 11 s (24 k-points, bands at 39 k-points) on 16 vCPUs (AMD EPYC), summing to 30 s.", "Together these used 50 vCPU-minutes."]}}